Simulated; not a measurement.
{"formula": "Li3SbS4", "space_group": "Pmn2_1", "property": "Mössbauer parameters", "of": {"nucleus": "121Sb"}, "method": {"name": "r²SCAN", "program": "dft", "known_error": "In our tests its isomer shifts missed 16 measured ones by 0.5 mm/s on average, and its quadrupole couplings missed 83 measured ones of various elements, three of them Sb's, by 10% in the median."}, "notes": ["The parameters are for atoms at rest. Velocities are for the γ ray of 37.13 keV. The coupling is eQVzz, for the ground level's tabulated quadrupole moment Q of −543 mb (Stone, IAEA, INDC(NDS)-0833, 2021).", "The isomer shift is against InSb, from the density at the nucleus by a straight line that is fitted to the measured shifts of 16 sites. In our tests that line put InSb itself at +0.47 mm/s, and not at zero. How well it ranks similar crystals hasn't been tested.", "Spin–orbit coupling is left out, which can move the gradients at and beside Sb. In our tests it moved some heavy elements' by next to nothing, and Bi's in Bi₂Se₃ by over half.", "The remaining notes are on the crystal's structure and ground state.", "The gap in r²SCAN is typically 20 to 30% too narrow, by our tests."], "structure": {"cell": {"a": 7.972, "b": 6.857, "c": 6.423}, "sites": [["Li", "2a", 0, 0.155, 0], ["Li", "4b", 0.2463, 0.3265, 0.4953], ["Sb", "2a", 0, 0.828, 0.4925], ["S", "2a", 0, 0.1496, 0.6155], ["S", "2a", 0, 0.8199, 0.1269], ["S", "4b", 0.2407, 0.6669, 0.6135]], "relaxed_in": "r²SCAN", "starting_structure": "a calculated one from the Materials Project"}, "values": {"sites": {"Sb": {"isomer_shift_mm_per_s": 2.75, "quadrupole_coupling_mm_per_s": -0.34, "Vzz_1e21_V_per_m2": 0.77, "asymmetry": 0.15, "Vzz_axis": "at 59° to its shortest bond (to S)"}}}, "ground_state": {"method": "r²SCAN", "program": "dft", "energy_above_hull_meV_per_atom": 0, "magnetic_order": "none"}, "notes_on_the_results": {"notes": ["By Löwdin's projections, Sb's valence shell holds 1.33 s and 2.44 p electrons, of which the p orbital along the axis of Vzz holds 0.81 electrons, and the two across it 0.81 each on average. These counts move charge from anions to cations, so they compare only between sites with like neighbours, and to about 0.03 electron. In our tests an imbalance of under 0.2 electron followed the gradient poorly. In a few test crystals an s electron was worth about −19 mm/s of shift, and a p electron +1."]}, "run_times": {"this_property": ["r²SCAN single point with electric field gradients (16 atoms, 120 k-points): 27 s on 4 vCPUs (Intel Xeon).", "r²SCAN single point (16 atoms, 120 k-points): 42 s on 4 vCPUs (Intel Xeon).", "Together these used 4.6 vCPU-minutes."]}}